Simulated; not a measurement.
{"formula": "SrMgOsO6", "space_group": "P312", "property": "relaxed structure and formation energy", "method": {"name": "r²SCAN", "program": "dft", "known_error": "On oxides and halides in our tests, it missed measured formation enthalpies by 0.07 eV per atom and volumes by 1% on average. Its competing phases and elements may have used any of our builds. Put on one zero, their energies agreed within 0.13 meV per atom in nine of ten, but about one magnetic run in fifty ended in another state."}, "notes": ["A learned potential took the relaxation's first steps, and DFT finished it. No distortion of lower symmetry was looked for, except any that an order of spins or orbitals brings, so the crystal may be unstable against one.", "The values with spin–orbit coupling rest on a further run, with no atom moved. All the others leave it out.", "The hull is built from a list of measured and predicted phases of these elements, in the same method. Most of those were relaxed by a learned potential and then loosely by DFT, which in a few left the potential's cell as it was.", "In our tests the cohesive energies of 22 transition metals missed by 0.4 eV per atom on average, and a compound carries its elements' errors in proportion.", "The formation energy is relative to fcc Sr (ferromagnetic in r²SCAN, unlike the real metal; the moments lower that metal by about 8 meV per Sr atom), hcp Mg, hcp Os and O₂ molecules.", "Our list of phases has no other structure of this formula, so none was compared.", "The gap in r²SCAN is typically 20 to 30% too narrow, by our tests."], "values": {"formation_energy_eV_per_atom": -1.969, "energy_above_hull_meV_per_atom": 23, "cohesive_energy_eV_per_atom": 5.15, "band_gap_eV": 1.47, "gap_is_direct": false, "least_direct_gap_eV": 1.61, "density_g_per_cm3": 5.35, "volume_Å3_per_atom": 13.74, "magnetic_order": "none", "formation_energy_with_spin_orbit_eV_per_atom": -1.968, "band_gap_with_spin_orbit_eV": 1.4, "least_direct_gap_with_spin_orbit_eV": 1.54, "dimensions_of_bonding": 3, "is_polar": false, "nearest_neighbours_Å": {"Os–O": 1.85, "Mg–O": 2.05, "Sr–O": 2.52}, "neighbours": {"Sr": "6 O at 2.52 Å [SrO₆ octahedron, angles 85 to 99°]", "Mg": "6 O at 2.05 Å [MgO₆ octahedron, angles 74 to 96°]", "Os": "6 O at 1.85 Å [OsO₆ octahedron, angles 84 to 96°]", "O": "1 Os at 1.85 Å, 1 Mg at 2.05 Å and 1 Sr at 2.52 Å"}, "shortest_distances_of_other_pairs_Å": {"Mg–Os": 3.01, "Sr–Mg": 4.0, "Sr–Os": 4.0}, "lowest_mixture_of_other_formulas": [{"formula": "SrOsO5", "space_group": "Pbcm", "share_of_atoms": 0.778, "formation_energy_eV_per_atom": -1.712, "structure_is_from": "our own calculations"}, {"formula": "MgO", "space_group": "Fm-3m", "share_of_atoms": 0.222, "formation_energy_eV_per_atom": -2.973, "structure_is_from": "the Materials Project"}], "energy_above_that_mixture_meV_per_atom": 23}, "structure": {"cell": {"a": 5.211, "c": 5.259}, "sites": [["Sr", "1a", 0, 0, 0], ["Mg", "1d", "1/3", "2/3", 0.5], ["Os", "1f", "2/3", "1/3", 0.5], ["O", "6l", 0.3931, 0.029, 0.7016]], "relaxed_in": "r²SCAN", "before_relaxation": {"source": "a calculated one from the Alexandria database", "space_group": "P312", "cell": {"a": 5.28, "c": 5.318}, "sites": [["Sr", "1a", 0, 0, 0], ["Mg", "1d", "1/3", "2/3", 0.5], ["Os", "1f", "2/3", "1/3", 0.5], ["O", "6l", 0.3913, 0.0286, 0.7018]]}}, "notes_on_the_results": {"notes": ["Through its 6 O, Sr shares corners with 6 Mg and 6 Os. Through its 6 O, Mg shares edges with 3 Os, and corners with 6 Sr. Through its 6 O, Os shares edges with 3 Mg, and corners with 6 Sr.", "No moments survive from a start with parallel spins.", "The band gap is indirect, from a point near k = (0.3, 0, 0) to Γ. The least direct gap lies at Γ. Here k is in the reciprocal axes of the conventional cell."]}, "run_times": {"relaxation_and_ground_state": ["The learned potential PET-MAD, first guess at the structure, which DFT may not use (9 atoms): 12 s on 4 vCPUs (Intel Xeon).", "r²SCAN single point, 3 runs (9 atoms): from 7 s (4×4×4 k-mesh) to 12 s (81 k-points, spin-polarised) on 4 vCPUs, summing to 27 s.", "r²SCAN relaxation (9 atoms, 81 k-points, 6 steps): 15 s on 4 vCPUs (Intel Xeon).", "r²SCAN single point with band energies, 3 runs (9 atoms, 81 k-points): from 7 s (bands at 12 k-points) to 11 s (bands at 15 k-points) on 4 vCPUs, summing to 27 s.", "r²SCAN+SOC single point with band energies (9 atoms, 4×4×4 k-mesh, bands at 10 k-points): 24 s on 4 vCPUs (Intel Xeon).", "Together these used 7.0 vCPU-minutes."]}}